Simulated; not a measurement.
{"formula": "TcP2O7", "space_group": "P2_1", "property": "electric field gradients and quadrupole couplings", "method": {"name": "r²SCAN", "program": "dft", "known_error": "In our tests on 74 crystals, none a known magnet or with a U, 83 quadrupole couplings lay typically 10% from the measured ones, but small ones can be far off, and in four salts with nearly degenerate d orbitals Fe's Mössbauer splittings were mostly 1.6 to 3 times too large."}, "notes": ["The gradients are for atoms at rest. Vzz is the tensor's principal value of largest size. A coupling is the size of eQVzz/h, for the isotope's tabulated quadrupole moment Q (Stone, IAEA, INDC(NDS)-0833, 2021). A site's number counts its element's sites in the structure's order.", "The gradients are those of the magnetic state, whose order, uneven filling of the orbitals or slight distortion can give a site a gradient or an asymmetry that the structure's symmetry forbids. Where it makes a site's atoms differ, the largest is given. An NQR line leaves out the hyperfine field of that order, which would split it.", "The remaining notes are on the crystal's structure and ground state.", "r²SCAN can choose the wrong magnetic order, or give one to a crystal that really has none."], "caution": "The crystal's structure or ground state is in some doubt; see the notes after the results.", "structure": {"cell": {"a": 4.862, "b": 8.048, "c": 7.046, "beta": 106.9}, "sites": [["Tc", "2a", 0.2176, 0, 0.2282], ["P", "2a", 0.2255, 0.7348, 0.6068], ["P", "2a", 0.3949, 0.3145, 0.0072], ["O", "2a", 0.0421, 0.1902, 0.3345], ["O", "2a", 0.141, 0.8379, 0.4202], ["O", "2a", 0.1661, 0.4477, 0.9591], ["O", "2a", 0.2757, 0.14, 0.0113], ["O", "2a", 0.4109, 0.8155, 0.1273], ["O", "2a", 0.4054, 0.5817, 0.595], ["O", "2a", 0.4164, 0.8573, 0.7721]], "relaxed_in": "r²SCAN", "starting_structure": "a guess, made by putting other elements into another crystal's structure, and relaxing or resizing it with learned potentials"}, "values": {"sites": {"Tc": {"Vzz_1e21_V_per_m2": -1.09, "asymmetry": 0.65, "isotope": "99Tc", "quadrupole_coupling_size_MHz": 3.39, "highest_NQR_line_MHz": 0.544}, "P1": {"Vzz_1e21_V_per_m2": 4.68, "asymmetry": 0.21}, "P2": {"Vzz_1e21_V_per_m2": 4.86, "asymmetry": 0.17}, "O1": {"Vzz_1e21_V_per_m2": 10.9, "asymmetry": 0.18, "Vzz_axis": "at 13° to its shortest bond (to P)", "isotope": "17O", "quadrupole_coupling_size_MHz": 6.77, "highest_NQR_line_MHz": 2.02}, "O2": {"Vzz_1e21_V_per_m2": 11.5, "asymmetry": 0.12, "Vzz_axis": "towards a neighbouring P", "isotope": "17O", "quadrupole_coupling_size_MHz": 7.13, "highest_NQR_line_MHz": 2.13}, "O3": {"Vzz_1e21_V_per_m2": 10.9, "asymmetry": 0.25, "Vzz_axis": "at 14° to its shortest bond (to P)", "isotope": "17O", "quadrupole_coupling_size_MHz": 6.73, "highest_NQR_line_MHz": 1.99}, "O4": {"Vzz_1e21_V_per_m2": 10.5, "asymmetry": 0.37, "Vzz_axis": "at 18° to its shortest bond (to P)", "isotope": "17O", "quadrupole_coupling_size_MHz": 6.47, "highest_NQR_line_MHz": 1.89}, "O5": {"Vzz_1e21_V_per_m2": 10.3, "asymmetry": 0.31, "Vzz_axis": "at 16° to its shortest bond (to P)", "isotope": "17O", "quadrupole_coupling_size_MHz": 6.4, "highest_NQR_line_MHz": 1.88}, "O6": {"Vzz_1e21_V_per_m2": 10.7, "asymmetry": 0.45, "Vzz_axis": "at 16° to its shortest bond (to P)", "isotope": "17O", "quadrupole_coupling_size_MHz": 6.61, "highest_NQR_line_MHz": 1.91}, "O7": {"Vzz_1e21_V_per_m2": 13.2, "asymmetry": 0.48, "Vzz_axis": "at 25° to its shortest bond (to P)", "isotope": "17O", "quadrupole_coupling_size_MHz": 8.15, "highest_NQR_line_MHz": 2.35}}}, "ground_state": {"method": "r²SCAN", "program": "dft", "energy_above_hull_meV_per_atom": 0, "magnetic_order": "antiferromagnetic"}, "notes_on_the_results": {"notes": ["By Löwdin's projections, O1's p orbital along the axis of Vzz holds 1.52 electrons, and the two across it 1.78 each on average; O2's p orbital along the axis of Vzz holds 1.52 electrons, and the two across it 1.78 each on average; O7's p orbital along the axis of Vzz holds 1.48 electrons, and the two across it 1.80 each on average. These counts move charge from anions to cations, so they compare only between sites with like neighbours, and to about 0.03 electron. In our tests such counts followed large changes of a gradient, but not always those of about 10%.", "The remaining notes are on the crystal's structure and ground state.", "Without a U, the gap in r²SCAN of a compound with moments on an open d shell can be several times too narrow."]}, "run_times": {"this_property": ["r²SCAN single point with electric field gradients (40 atoms, 72 k-points, spin-polarised): 1.7 min on 16 vCPUs (Intel Xeon).", "r²SCAN single point (40 atoms, 72 k-points, spin-polarised): 1.7 min on 16 vCPUs (AMD EPYC).", "Together these used 54 vCPU-minutes."]}}